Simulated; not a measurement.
{"formula": "Na3DyTm2Te6", "space_group": "C2/m", "property": "band gap", "method": {"name": "HSE06, without phonons or spin–orbit coupling, but for the values that name the coupling", "program": "our DFT code", "known_error": "In our tests on six semiconductors with 4f electrons in the core, HSE06's gap was narrower than the measured one, mostly an edge of absorption, by 0.35 eV on average and by up to 0.6."}, "notes": ["HSE06's band edges were sought on its k-mesh, at points where the ground state's bands lie at or near their edges, and where its own levels pointed to a narrower gap. So a place that symmetry doesn't fix is usually taken from those bands, and is only rough.", "Real 4f levels can lie within the gap, and absorb light below it.", "Coordinates of k are in the reciprocal axes of the conventional cell.", "The remaining notes are on the crystal's structure and ground state.", "Dy and Tm are calculated as trivalent, with their 4f electrons held in the core, so those moments and levels are left out. Their PAW files are pslibrary's, regenerated with an added f projector that was set by agreement with VASP.", "Tm's empty 4f level may really lie below the conduction band, and narrow the gap.", "The ground state's values with spin–orbit coupling are our DFT code's without it, plus the changes that VASP finds in r²SCAN, since our DFT code can't add it with our PAW files that hold 4f electrons in the core."], "caution": "The crystal's structure or ground state is in some doubt; see the notes after the results.", "structure": {"cell": {"a": 7.545, "b": 13.067, "c": 7.836, "beta": 108.72}, "sites": [["Na", "2a", 0, 0, 0], ["Na", "4g", 0, 0.3345, 0], ["Dy", "2d", 0, 0.5, 0.5], ["Tm", "4h", 0, 0.1668, 0.5], ["Te", "4i", 0.2413, 0, 0.733], ["Te", "8j", 0.2459, 0.3319, 0.7331]], "relaxed_in": "r²SCAN+rVV10", "starting_structure": "a calculated one from the Alexandria database"}, "values": {"band_gap_eV": 1.81, "gap_type": "indirect", "valence_top_at": "Γ", "conduction_bottom_at": "zone-boundary point k = (0, 1, 0)", "least_direct_gap_eV": 2.51, "least_direct_gap_at": "near k = (0, 0.8, 0.01)", "band_gap_with_spin_orbit_eV": 1.5, "least_direct_gap_with_spin_orbit_eV": 2.37}, "ground_state": {"method": "r²SCAN+rVV10", "program": "our DFT code", "energy_above_hull_meV_per_atom": 0, "band_gap_eV": 1.48, "band_gap_with_spin_orbit_eV": 1.17, "magnetic_order_without_4f_moments": "none"}, "notes_on_the_results": {"notes": ["The gap with spin–orbit coupling is HSE06's, less the 0.31 eV that the coupling takes from the gap in VASP's r²SCAN on this structure. That is only an estimate, and may be too wide, since VASP's band edges weren't searched for. The least direct gap with it is estimated in the same way. The coupling can't be added in our DFT code, since our PAW files with 4f electrons in the core are only scalar-relativistic.", "The remaining notes are on the crystal's structure and ground state.", "The ground state's band edges weren't searched for again with spin–orbit coupling, so its gap with that may be too wide."]}, "run_times": {"this_property": ["Our DFT code, HSE06 single point with band energies (12 atoms, 36 k-points, bands at 5 k-points): 4.5 min on 16 vCPUs (Intel Xeon)."]}}